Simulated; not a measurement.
{"material": "amorphous SiO₂/largely crystalline HfO₂ with an oxide layer of 75% Pb and 25% V", "family": "dipole layers between amorphous silica and largely crystalline hafnia", "design": {"dopant": "Pb", "codopant": "V", "share": 25}, "added_cations_1e14_per_cm2": {"Pb": 5.44, "V": 1.81}, "method": "Learned potentials made this structure. NEP89 quenched the two films, and PET-MAD relaxed them, and then, with every mass set to 25 u, melted the middle of the stack at 5000 K, held it at 3200 K for 4.5 ps, cooled it to 1400 K in 9 ps and then to 100 K, and relaxed it. r²SCAN at 500 eV (PAW, Γ point, dipole correction) then relaxed it for up to 12 steps, towards 0.12 eV/Å. Atoms tagged 0 stayed where the potentials put them, and those tagged 2 moved as one body. The undoped stacks' and crystalline oxides' values were calculated beforehand in the DFT code, with the same PAW files. A threshold shift is the vacuum step of a blank, which is the same stack with a layer of HfO₂, less this stack's.", "check_against_measurements": "This method missed its check: for six elements, differences between mean shifts were 0.32 V off, where 0.25 was allowed and predicting no change gives 0.44. That supports a large change's direction, and not its size. The other quantities are unchecked. No measured shift was compared for Pb. No measured shift was compared for V.", "limits": "There is no silicon channel, gate metal or fixed charge, and the layer was put at the interface by hand. The potentials have no explicit long-range electrostatics. PET-MAD's energies favour large dipoles more than r²SCAN's do, so it probably exaggerates differences between layers. The slab's free faces can set its gap. The melt's height is fixed by an assumed volume for each oxide, which the added thickness mostly repeats.", "note": "This is one small glass. Its step scatters from glass to glass by 0.6 to 1.2 V, depending on the layer, so only the mean of many is a prediction. A state's shares are as the DFT code divides it among the atoms, and another division would give other shares.", "zero_of_the_shifts": "The blank only adds HfO₂ to HfO₂, which should shift nothing, yet its vacuum step lies 0.26 ± 0.05 V from that of the stack with no layer, for an unknown cause. So the zero of these shifts is unsure by about that much, and those from the blank were mostly more negative than the measured ones.", "threshold_shift_of_all_cells_V": {"mean": -0.784, "standard_error": 0.07, "cells": 127, "mean_from_the_stack_with_no_layer": -0.523}, "r2SCAN": {"vacuum_step_hafnia_less_silica_eV": -1.721, "slab_gap_eV": 2.855, "highest_filled_state_shares": {"O": 0.88, "Si": 0.02, "Hf": 0.0, "Pb": 0.1, "V": 0.0}, "lowest_empty_state_shares": {"O": 0.25, "Si": 0.0, "Hf": 0.02, "Pb": 0.07, "V": 0.66}, "threshold_shift_V": 0.953, "largest_force_left_eV_per_angstrom": 0.081, "dopants": {"Pb": {"effective_coordination_number": 3.56, "oxygen_bond_angstrom": 2.364, "share_of_its_oxygens_on_Si": 0.32, "share_of_its_oxygens_on_Hf": 0.53}, "V": {"effective_coordination_number": 3.88, "oxygen_bond_angstrom": 1.711, "share_of_its_oxygens_on_Si": 0.25, "share_of_its_oxygens_on_Hf": 0.25}}, "Si_O_Si_bridges": 43, "oxygens_on_one_Si": 10, "O_O_bonds": 0}, "structure_from_the_learned_potentials": {"cell_angstrom": [10.5, 10.5, 30.0], "elements": "O Si Si O O Si Si O O Si O O O O O O Si Si O O O O O Si O O O O O Si O O Si Si Si O O O O O Si O Si O O Si O Si O O O O O O Si Si Si O Si O Si O O O O O Si Si Si O O O O O Hf O O O O O Hf O Hf O Hf O O O O Hf O O O O O Hf O Hf Hf O Hf O O Hf Hf O O O O Hf O O Hf O O Hf Hf O Hf Hf O Hf Hf O O O Hf O O O O Hf O Hf O O Hf Hf O O O O O O Pb O O Pb O O Pb O O O V O Pb O O Pb Pb V O", "tags": "1000100101101101111100110000111110100111001011001001100111001011001001112222122121212212112222211222212112121122122112121111112121122112221111111111111111111111111", "positions_angstrom": [[1.214, 3.682, 10.782], [0.858, 0.258, 6.686], [0.683, 7.931, 6.338], [0.767, 7.976, 7.969], [3.964, 2.016, 13.046], [5.648, 7.048, 6.593], [1.409, 3.101, 6.751], [2.493, 0.025, 12.462], [6.904, 7.275, 5.541], [0.618, 4.221, 13.969], [10.374, 9.311, 12.258], [8.52, 2.298, 8.214], [10.17, 3.356, 12.998], [5.076, 0.198, 11.582], [2.857, 6.079, 8.058], [10.396, 4.955, 15.187], [2.501, 8.064, 17.66], [3.664, 1.006, 11.815], [8.537, 7.732, 11.32], [1.752, 9.342, 10.422], [10.346, 3.455, 6.493], [1.143, 9.414, 5.804], [1.326, 5.296, 12.928], [9.14, 9.186, 11.147], [4.306, 6.373, 5.937], [8.108, 4.556, 6.992], [7.948, 8.412, 7.625], [8.141, 2.042, 5.741], [7.876, 10.199, 11.383], [7.71, 2.617, 9.606], [7.019, 5.719, 11.441], [0.308, 1.16, 11.5], [5.484, 6.344, 11.722], [8.178, 8.204, 6.005], [6.448, 0.081, 10.688], [1.36, 10.481, 8.209], [1.685, 6.778, 5.81], [3.044, 1.728, 10.485], [6.233, 9.418, 9.589], [7.025, 10.428, 15.504], [8.206, 0.493, 6.294], [6.148, 6.028, 7.741], [9.582, 2.074, 12.172], [6.993, 0.261, 7.389], [9.856, 5.548, 11.235], [1.1, 10.233, 11.665], [1.627, 2.932, 8.338], [8.802, 3.104, 6.817], [9.859, 9.374, 9.692], [5.395, 8.51, 7.322], [6.852, 3.969, 9.243], [8.716, 2.668, 10.892], [1.946, 6.149, 10.489], [9.749, 0.4, 6.808], [2.838, 5.842, 6.464], [2.349, 3.054, 9.8], [8.428, 6.216, 10.816], [4.614, 6.43, 10.279], [6.639, 9.308, 8.058], [1.596, 1.596, 6.118], [0.936, 5.192, 11.332], [2.412, 4.269, 6.178], [5.636, 7.843, 12.308], [6.594, 1.508, 9.963], [9.667, 7.594, 5.815], [8.064, 9.692, 5.3], [3.3, 5.759, 9.616], [0.899, 9.18, 9.06], [7.376, 5.182, 8.31], [8.382, 6.075, 9.2], [8.771, 1.291, 13.311], [3.529, 4.147, 9.663], [4.62, 6.576, 22.889], [4.29, 8.325, 24.7], [3.142, 10.076, 24.274], [7.099, 4.826, 24.654], [1.404, 7.351, 18.734], [9.544, 8.329, 24.697], [7.142, 10.079, 22.694], [0.632, 2.96, 19.04], [0.478, 1.326, 23.168], [8.527, 8.283, 20.752], [5.735, 4.825, 23.176], [8.585, 4.752, 20.986], [3.145, 3.076, 24.272], [1.847, 4.831, 24.65], [3.131, 9.415, 18.431], [7.148, 6.57, 22.692], [8.619, 3.193, 18.977], [7.215, 10.134, 20.639], [4.618, 3.076, 22.881], [4.616, 10.079, 22.89], [9.869, 6.58, 22.884], [1.846, 1.326, 24.64], [9.543, 4.831, 24.7], [2.03, 10.108, 20.392], [3.928, 6.296, 20.05], [8.398, 6.576, 24.277], [5.733, 1.328, 23.179], [9.541, 1.322, 24.696], [8.396, 3.077, 24.282], [6.017, 10.062, 18.938], [1.892, 3.08, 22.688], [2.028, 2.896, 20.501], [4.989, 4.82, 19.098], [7.148, 3.077, 22.696], [0.629, 10.215, 18.822], [9.868, 3.08, 22.892], [3.18, 1.227, 20.163], [9.707, 1.376, 19.092], [9.862, 10.076, 22.879], [7.102, 8.326, 24.646], [9.887, 4.622, 19.521], [1.892, 10.073, 22.687], [1.897, 6.576, 22.688], [7.218, 2.986, 20.579], [7.529, 6.546, 20.632], [4.287, 1.331, 24.7], [4.878, 8.204, 19.216], [3.145, 6.575, 24.275], [1.716, 8.352, 16.295], [7.655, 9.786, 17.263], [2.181, 6.84, 20.642], [3.31, 3.77, 19.298], [0.988, 4.921, 20.859], [0.733, 1.25, 21.013], [0.483, 4.83, 23.173], [8.61, 10.018, 19.126], [1.849, 8.328, 24.644], [8.499, 1.348, 20.713], [0.702, 8.385, 20.966], [8.396, 10.075, 24.276], [7.099, 1.33, 24.655], [9.913, 8.387, 19.214], [6.01, 8.311, 21.001], [4.289, 4.822, 24.695], [0.482, 8.33, 23.169], [5.731, 8.327, 23.176], [9.234, 6.445, 19.108], [6.028, 1.301, 21.112], [6.02, 4.789, 20.988], [5.948, 3.025, 19.03], [8.954, 1.051, 17.186], [9.294, 8.58, 17.162], [5.313, 8.955, 14.128], [1.808, 3.247, 14.546], [3.315, 8.562, 20.737], [0.761, 10.347, 16.25], [4.381, 3.074, 15.498], [6.31, 6.559, 19.022], [7.823, 2.005, 15.168], [7.911, 6.104, 16.454], [3.846, 7.186, 17.621], [5.699, 6.87, 15.134], [3.248, 2.224, 14.67], [5.448, 5.083, 17.113], [3.891, 5.45, 14.667], [2.897, 0.842, 15.535], [6.288, 8.261, 17.264], [4.504, 1.423, 18.291], [9.573, 6.999, 15.221], [6.323, 6.534, 16.714], [4.708, 5.325, 12.698]]}, "structure_after_r2SCAN": {"cell_angstrom": [10.5, 10.5, 30.0], "elements": "O Si Si O O Si Si O O Si O O O O O O Si Si O O O O O Si O O O O O Si O O Si Si Si O O O O O Si O Si O O Si O Si O O O O O O Si Si Si O Si O Si O O O O O Si Si Si O O O O O Hf O O O O O Hf O Hf O Hf O O O O Hf O O O O O Hf O Hf Hf O Hf O O Hf Hf O O O O Hf O O Hf O O Hf Hf O Hf Hf O Hf Hf O O O Hf O O O O Hf O Hf O O Hf Hf O O O O O O Pb O O Pb O O Pb O O O V O Pb O O Pb Pb V O", "tags": "1000100101101101111100110000111110100111001011001001100111001011001001112222122121212212112222211222212112121122122112121111112121122112221111111111111111111111111", "positions_angstrom": [[1.287, 3.66, 10.79], [0.858, 0.258, 6.686], [0.683, 7.931, 6.338], [0.767, 7.976, 7.969], [4.032, 2.143, 12.849], [5.648, 7.048, 6.593], [1.409, 3.101, 6.751], [2.539, 0.093, 12.404], [6.904, 7.275, 5.541], [0.674, 4.159, 13.95], [10.43, 9.383, 12.264], [8.52, 2.298, 8.214], [10.117, 3.419, 12.972], [5.1, 0.191, 11.555], [2.857, 6.079, 8.058], [10.619, 4.936, 15.229], [2.644, 8.14, 16.904], [3.712, 1.044, 11.712], [8.667, 7.712, 11.352], [1.775, 9.329, 10.41], [10.346, 3.455, 6.493], [1.143, 9.414, 5.804], [1.37, 5.253, 12.916], [9.183, 9.197, 11.167], [4.306, 6.373, 5.937], [8.108, 4.556, 6.992], [7.948, 8.412, 7.625], [8.141, 2.042, 5.741], [7.894, 10.165, 11.399], [7.719, 2.625, 9.6], [7.062, 5.759, 11.395], [0.373, 1.212, 11.418], [5.517, 6.401, 11.592], [8.178, 8.204, 6.005], [6.485, 0.058, 10.687], [1.36, 10.481, 8.209], [1.685, 6.778, 5.81], [3.086, 1.691, 10.358], [6.261, 9.408, 9.588], [6.841, 10.723, 15.1], [8.206, 0.493, 6.294], [6.148, 6.028, 7.741], [9.643, 2.107, 12.104], [6.993, 0.261, 7.389], [9.916, 5.528, 11.187], [1.147, 10.282, 11.609], [1.627, 2.932, 8.338], [8.802, 3.104, 6.817], [9.873, 9.4, 9.704], [5.395, 8.51, 7.322], [6.852, 3.969, 9.243], [8.752, 2.702, 10.856], [2.007, 6.139, 10.496], [9.749, 0.4, 6.808], [2.838, 5.842, 6.464], [2.393, 3.056, 9.761], [8.489, 6.218, 10.789], [4.676, 6.465, 10.136], [6.639, 9.308, 8.058], [1.596, 1.596, 6.118], [0.992, 5.172, 11.314], [2.412, 4.269, 6.178], [5.655, 7.932, 12.082], [6.638, 1.494, 9.98], [9.667, 7.594, 5.815], [8.064, 9.692, 5.3], [3.34, 5.757, 9.588], [0.899, 9.18, 9.06], [7.376, 5.182, 8.31], [8.41, 6.076, 9.175], [8.905, 1.252, 13.233], [3.572, 4.144, 9.634], [4.805, 6.604, 22.132], [4.475, 8.353, 23.943], [3.326, 10.104, 23.517], [7.284, 4.854, 23.897], [1.575, 7.388, 17.977], [9.728, 8.357, 23.94], [7.326, 10.107, 21.938], [0.834, 2.972, 18.277], [0.662, 1.354, 22.411], [8.71, 8.306, 20.017], [5.919, 4.853, 22.419], [8.791, 4.784, 20.17], [3.329, 3.104, 23.515], [2.031, 4.859, 23.893], [3.285, 9.441, 17.746], [7.332, 6.598, 21.936], [8.825, 3.199, 18.216], [7.387, 10.164, 19.902], [4.802, 3.104, 22.124], [4.801, 10.107, 22.133], [10.054, 6.608, 22.128], [2.03, 1.354, 23.883], [9.727, 4.859, 23.944], [2.212, 10.134, 19.645], [4.086, 6.348, 19.247], [8.582, 6.604, 23.52], [5.917, 1.356, 22.422], [9.725, 1.35, 23.939], [8.581, 3.105, 23.526], [6.195, 10.063, 18.211], [2.077, 3.108, 21.931], [2.195, 2.918, 19.756], [5.17, 4.807, 18.401], [7.332, 3.105, 21.939], [0.793, 10.232, 18.082], [10.053, 3.108, 22.135], [3.342, 1.255, 19.468], [9.921, 1.398, 18.394], [10.047, 10.104, 22.122], [7.286, 8.354, 23.889], [10.084, 4.659, 18.671], [2.077, 10.101, 21.93], [2.081, 6.604, 21.931], [7.434, 3.016, 19.826], [7.725, 6.569, 19.869], [4.471, 1.359, 23.943], [5.01, 8.22, 18.502], [3.329, 6.603, 23.518], [1.839, 8.393, 15.548], [7.747, 9.856, 16.598], [2.333, 6.852, 19.878], [3.493, 3.792, 18.592], [1.152, 4.957, 20.077], [0.885, 1.275, 20.255], [0.668, 4.858, 22.416], [8.781, 10.052, 18.405], [2.034, 8.356, 23.888], [8.689, 1.375, 19.991], [0.874, 8.403, 20.216], [8.58, 10.103, 23.519], [7.283, 1.358, 23.898], [10.086, 8.43, 18.478], [6.187, 8.325, 20.25], [4.474, 4.85, 23.938], [0.666, 8.358, 22.412], [5.915, 8.355, 22.419], [9.402, 6.499, 18.335], [6.218, 1.331, 20.358], [6.21, 4.826, 20.25], [6.172, 3.051, 18.286], [9.148, 1.082, 16.477], [9.468, 8.665, 16.391], [5.2, 9.0, 13.909], [1.748, 3.02, 14.403], [3.479, 8.57, 20.026], [0.682, 10.346, 15.417], [4.341, 3.06, 15.387], [6.482, 6.574, 18.261], [7.835, 2.245, 14.873], [8.096, 6.055, 15.758], [4.015, 7.295, 16.808], [5.826, 6.857, 14.564], [3.301, 2.185, 14.477], [5.588, 5.074, 16.433], [3.906, 5.497, 14.508], [3.074, 0.748, 15.262], [6.531, 8.272, 16.533], [4.68, 1.423, 17.545], [9.87, 6.991, 14.699], [6.541, 6.516, 16.08], [4.683, 5.378, 12.508]]}, "run_times": ["melt and quench of 2 cells with the learned potential PET-MAD, 64 runs (163 atoms): 3,244 to 5,828 s each on 4 vCPUs (AMD EPYC, Intel Xeon).", "r²SCAN relaxation, 127 runs (163 atoms): 108 to 819 s each on 16 vCPUs (AMD EPYC, Intel Xeon).", "HSE06 single point, 4 runs (163 atoms): 756 to 891 s each on 16 vCPUs (AMD EPYC)."]}